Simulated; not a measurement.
{"formula": "Sc3P2Te", "space_group": "P6_3/mmc", "property": "relaxed structure and formation energy", "method": {"name": "r²SCAN", "program": "dft", "known_error": "On compounds other than oxides and halides in our tests, it missed measured formation enthalpies by 0.06 eV per atom and volumes by 1.6% on average. Its competing phases and elements may have used any of our builds. Put on one zero, their energies agreed within 0.13 meV per atom in nine of ten, but about one magnetic run in fifty ended in another state."}, "notes": ["A learned potential took the relaxation's first steps, and DFT finished it. No distortion of lower symmetry was looked for, except any that an order of spins or orbitals brings, so the crystal may be unstable against one.", "The values with spin–orbit coupling rest on a further run, with no atom moved. All the others leave it out.", "The hull is built from a list of measured and predicted phases of these elements, in the same method. Most of those were relaxed by a learned potential and then loosely by DFT, which in a few left the potential's cell as it was.", "In our tests the cohesive energies of 22 transition metals missed by 0.4 eV per atom on average, and a compound carries its elements' errors in proportion.", "The states at the Fermi level are averaged over about 0.1 eV.", "A label such as Sc1 counts that element's sites, in the structure's order.", "The formation energy is relative to hcp Sc (ferromagnetic in r²SCAN, unlike the real metal; the moments lower that metal by about 40 meV per Sc atom), black P (measured enthalpies usually start from red P or else from white P, which lies higher) and trigonal Te.", "Our list of phases has no other structure of this formula, so none was compared."], "structure": {"cell": {"a": 3.865, "c": 19.256}, "sites": [["Sc", "2a", 0, 0, 0], ["Sc", "4f", "1/3", "2/3", 0.1481], ["P", "4f", "1/3", "2/3", 0.5783], ["Te", "2b", 0, 0, 0.25]], "relaxed_in": "r²SCAN", "before_relaxation": {"source": "a calculated one from the Alexandria database", "space_group": "P6_3/mmc", "cell": {"a": 3.861, "c": 19.273}, "sites": [["Sc", "2a", 0, 0, 0], ["Sc", "4f", "1/3", "2/3", 0.1476], ["P", "4f", "1/3", "2/3", 0.578], ["Te", "2b", 0, 0, 0.25]]}}, "values": {"formation_energy_eV_per_atom": -1.657, "energy_above_hull_meV_per_atom": 0, "cohesive_energy_eV_per_atom": 5.18, "band_gap_eV": 0.0, "states_at_fermi_level_per_eV_per_atom": 0.27, "unenhanced_sommerfeld_coefficient_mJ_per_K2_per_mol_of_atoms": 0.64, "density_g_per_cm3": 4.33, "volume_Å3_per_atom": 20.76, "magnetic_order": "none", "formation_energy_with_spin_orbit_eV_per_atom": -1.654, "band_gap_with_spin_orbit_eV": 0.0, "states_at_fermi_level_with_spin_orbit_per_eV_per_atom": 0.27, "dimensions_of_bonding": 3, "is_polar": false, "nearest_neighbours_Å": {"Sc–P": 2.61, "Sc–Te": 2.97}, "neighbours": {"Sc1": "6 P at 2.69 Å and 6 Sc at 3.62 Å [ScP₆ octahedron]", "Sc2": "3 P at 2.61 Å, 3 Te at 2.97 Å and 3 Sc at 3.62 Å [ScP₃Te₃ octahedron, angles 81 to 96°]", "P": "6 Sc (3 at 2.61 and 3 at 2.69 Å)", "Te": "6 Sc at 2.97 Å"}, "lowest_mixture_of_other_formulas": [{"formula": "Sc4P3Te", "space_group": "P6_3/mmc", "share_of_atoms": 0.667, "formation_energy_eV_per_atom": -1.665, "structure_is_from": "Alexandria"}, {"formula": "Sc2PTe", "space_group": "P6_3/mmc", "share_of_atoms": 0.333, "formation_energy_eV_per_atom": -1.615, "structure_is_by_analogy": true}], "energy_above_that_mixture_meV_per_atom": -9}, "notes_on_the_results": {"notes": ["Through its 6 P, Sc1 shares edges with 12 Sc, and corners with 6 Sc (Sc–P–Sc 177°). Through its 3 P and 3 Te, Sc2 shares a face with 1 Sc, edges with 9 Sc, and corners with 9 Sc (Sc–P/Te–Sc 136 to 177°).", "The relaxed crystal is itself among the listed phases, one from Alexandria.", "No lower state came from starting with parallel spins.", "Its electrons could fill whole bands, but these overlap the next by at least 1.53 eV."]}, "run_times": {"relaxation_and_ground_state": ["The learned potential PET-MAD, first guess at the structure, which DFT may not use (12 atoms): 11 s on 4 vCPUs (AMD EPYC).", "r²SCAN single point, 5 runs (12 atoms): from 7 s (162 k-points, light settings) to 15 s (507 k-points) on 4 vCPUs (AMD EPYC), summing to 63 s.", "r²SCAN relaxation (12 atoms, 200 k-points, 5 steps): 9 s on 16 vCPUs (AMD EPYC).", "r²SCAN single point with band energies (12 atoms, 200 k-points, bands at 114 k-points): 12 s on 16 vCPUs (AMD EPYC).", "r²SCAN single point with density of states (12 atoms, 128 k-points, 1,024-point k-mesh for the density of states): 10 s on 16 vCPUs (AMD EPYC).", "r²SCAN+SOC single point with density of states (12 atoms, 128 k-points, 1,024-point k-mesh for the density of states): 26 s on 16 vCPUs (AMD EPYC).", "Together these used 20 vCPU-minutes."]}}